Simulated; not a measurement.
{"formula": "NaNiGaF6", "space_group": "P4_2nm", "property": "magnetic ordering temperature, exchange couplings and magnons", "method": {"name": "r²SCAN+U (U = 2.4 eV on Ni) fit to collinear orders' energies, with a classical Monte Carlo", "program": "The DFT code and UppASD 6.0.2", "known_error": "On oxides and fluorides with a U it was mostly too low, and came within a quarter of the measured ordering temperature for 7 of 9 in our first test but only 1 of 11 in a second, where it gave 0.1 to 2 times the measured one, and it was far too high for a ferromagnetic iodide."}, "notes": ["These values belong to the calculated collinear order, which may well not be the real one, and another order would have others.", "The couplings are from the energies of collinear orders, with the relaxed crystal held. 14 runs were made, in cells of up to 36 atoms. The k-meshes have 24 to 75 points.", "The model leaves out anisotropy, which can hold a collinear order against a small gain.", "The Curie–Weiss temperature is much rougher than an ordering temperature, and can have the wrong sign where couplings compete.", "A coupling's neighbours are the number of such pairs that an atom of its first site has, on average.", "With the same couplings, quantum spins S would have mean-field and Curie–Weiss temperatures (S + 1)/S times as large as these classical ones.", "With a U the couplings and magnons may still be too strong. Classical spins order too low, which can hide that in the temperature.", "The remaining notes are on the crystal's structure and ground state.", "In our tests on five chlorides and bromides, the gap in r²SCAN with a U was up to 1.5 eV too narrow. We have tested no fluoride, whose gap may be several eV too narrow.", "r²SCAN+U can choose the wrong magnetic order, or give one to a crystal that really has none."], "caution": "Some of these results are doubtful; see the notes after them.", "values": {"neel_temperature_K": null, "mean_field_temperature_K": null, "curie_weiss_temperature_K": -2.5, "model_keeps_the_order": false, "magnon_bandwidth_meV": null, "mean_spins_with_what_they_induce_μB": {"Ni": 2.0}, "chief_couplings": [{"pair": "Ni–Ni", "distance_Å": 4.76, "neighbours": 4, "spins": "half opposed", "J_meV": -0.07}, {"pair": "Ni–Ni", "distance_Å": 5.73, "neighbours": 4, "spins": "half opposed", "J_meV": 0.03}, {"pair": "Ni–Ni", "distance_Å": 5.73, "neighbours": 4, "spins": "half opposed", "J_meV": 0.01}, {"pair": "Ni–Ni", "distance_Å": 6.73, "neighbours": 2, "spins": "opposed", "J_meV": -0.29}, {"pair": "Ni–Ni", "distance_Å": 9.27, "neighbours": 2, "spins": "parallel", "J_meV": 0.0}]}, "structure": {"cell": {"a": 4.758, "c": 9.274}, "sites": [["Na", "2a", 0, 0, 0], ["Ni", "2a", 0, 0, 0.3296], ["Ga", "2a", 0, 0, 0.6662], ["F", "4c", 0.1787, 0.1787, 0.5065], ["F", "4c", 0.2013, 0.2013, 0.8102], ["F", "4c", 0.2178, 0.2178, 0.1782]], "relaxed_in": "r²SCAN+U (U = 2.4 eV on Ni)", "starting_structure": "a calculated one from the Alexandria database"}, "ground_state": {"method": "r²SCAN+U", "program": "dft", "energy_above_hull_meV_per_atom": 14, "magnetic_order": "antiferromagnetic"}, "notes_on_the_results": {"notes": ["They are fitted to E = −Σ J e·e over pairs of unit vectors, so a positive J favours parallel spins. There are 5 couplings, out to 9.3 Å, which take in those of longer bonds. The fit has no separate term for 3 bonds within that reach, the shortest at 6.73 Å, so their couplings are either missing or taken in by others. The fit misses the energies by 0.00 meV per spin, where those energies span 0.81 meV per spin.", "All of one atom's couplings add up to: Ni +0.58 meV. In such a sum each counts as positive where it favours this order. In the model, parallel spins lie 0.61 meV per spin above this order, with the structure held.", "Cooled in UppASD, the model ends in a spiral or canted state, 0.01 meV per spin below this order. That gain is 3.2% of the cooled state's energy. In that state the Ni–Ni pairs at 4.76 Å that are parallel in this order have a mean cosine of −0.14, and the Ni–Ni pairs at 4.76 Å that are opposed in this order have a mean cosine of −0.12.", "In a classical Monte Carlo (UppASD) the cooled state orders at 0.34 K, against 2.3 K in mean field. Since that state isn't the collinear order that was calculated, neither of its temperatures is given as a value. In one direction its order has next to no stiffness, since its layers or chains are hardly coupled or since couplings cancel, and a lone layer or chain of such spins never quite orders. So the Monte Carlo's figure is only an estimate: the temperature at which the order spreads across the finite sample that was simulated, or across one of its layers. Whether and where the real crystal orders would depend on its anisotropy and on quantum fluctuations, which are left out."]}, "run_times": {"this_property": ["r²SCAN+U single point, 5 runs (36 atoms, spin-polarised): from 12 s to 20 s (both of those: 32 k-points) on 16 vCPUs, summing to 82 s.", "r²SCAN+U single point, 9 runs (spin-polarised): from 25 s (18 atoms, 75 k-points) to 50 s (36 atoms, 24 k-points) on 4 vCPUs (Intel Xeon), summing to 6.1 min.", "UppASD, classical Heisenberg Monte Carlo temperature scan with the model's ground state (4 spins and 32 couplings per cell, supercells of some thousands of spins): 25 s on 16 vCPUs (Intel Xeon).", "Together these used 53 vCPU-minutes."]}}